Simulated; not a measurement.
{"formula": "Y2Al2SnSi", "space_group": "Amm2", "property": "orbital make-up of the electronic states", "method": {"name": "r²SCAN, with Löwdin's projections of the states", "program": "our DFT code", "known_error": "In our tests on 61 crystals, our DFT code and VASP agreed within 0.05 eV on a centre and 1 point on a share nine times in ten, but another choice of orbitals often changes a share by 10 to 60% of itself, and typically moves a centre by 0.1 eV, or by 0.3 for an early metal's d and 0.7 for a metal's p."}, "notes": ["Our DFT code projects the states on free atoms' orbitals, made orthogonal by Löwdin's method, and our own script averages over energy, so counts and shares are approximate.", "A shell's centre is the mean energy of the middle 80% of its filled states, over all its element's atoms, and its marks are the means around their 10% and 90% points. Its count includes its share of the bonds, so a formally empty shell has one too.", "Energies are from the Fermi level, and states are counted down to −17 eV. A shell may have gaps between its marks, so its centre is a mean and needn't be a level. Weight in a distant band can pull a mark far out, and the centre too.", "Densities of states are of both spins, and are converged to about 5%, except beside narrow peaks and in dips. Those at the Fermi level are averaged over about 0.1 eV, so beside a steep edge they take in its tail.", "The rest of the states lies in shells that aren't named, such as most elements' outer s, or in no orbital, as between the atoms. Most metals' empty p shells aren't projected on, so their neighbours' counts and shares take in part of that weight.", "The d shell of Y is wide enough to take in part of the neighbours' states, so its weight in the filled states and at the Fermi level can be too high.", "These states are calculated without spin–orbit coupling, which would split Sn 5p."], "structure": {"cell": {"a": 5.907, "b": 4.106, "c": 10.689}, "sites": [["Y", "2a", 0, 0, 0], ["Y", "2b", 0.5, 0, 0.3769], ["Al", "4c", 0.2662, 0, 0.6755], ["Sn", "2a", 0, 0, 0.2884], ["Si", "2b", 0.5, 0, 0.079]], "relaxed_in": "r²SCAN", "starting_structure": "a calculated one from the Open Quantum Materials Database"}, "values": {"filled_shells": {"Y 4d": {"electrons_per_atom": 2.2, "centre_eV": -2.28, "lower_mark_eV": -6.6, "upper_mark_eV": -0.5}, "Al 3p": {"electrons_per_atom": 2.1, "centre_eV": -3.81, "lower_mark_eV": -8.9, "upper_mark_eV": -1.1}, "Sn 5s": {"electrons_per_atom": 1.2, "centre_eV": -7.81, "lower_mark_eV": -9.9, "upper_mark_eV": -3.6}, "Sn 5p": {"electrons_per_atom": 2.9, "centre_eV": -2.87, "lower_mark_eV": -6.0, "upper_mark_eV": -0.8}, "Si 3p": {"electrons_per_atom": 3.0, "centre_eV": -3.01, "lower_mark_eV": -6.1, "upper_mark_eV": -0.8}}, "states_at_the_fermi_level_per_eV_per_atom": 0.28, "mean_states_per_eV_per_atom_in_ranges_from_the_fermi_level": {"−1.5 to 0 eV": 0.47, "−0.3 to 0 eV": 0.32, "0 to 0.3 eV": 0.25, "0 to 1.5 eV": 0.44}, "shares_at_the_fermi_level_percent": {"Y 4d": 47, "Sn 5p": 15, "Si 3p": 13, "Al 3p": 12, "Sn 5s": 1, "the rest": 13}, "states_at_the_fermi_level_per_eV_per_atom_of_its_element": {"Y 4d": 0.38, "Al 3p": 0.1, "Sn 5s": 0.015, "Sn 5p": 0.25, "Si 3p": 0.21}}, "ground_state": {"method": "r²SCAN", "program": "our DFT code", "energy_above_hull_meV_per_atom": 49, "magnetic_order": "none"}, "notes_on_the_results": {"notes": ["Within 1.5 eV of the Fermi level the density of states, per eV and atom and averaged over about 0.1 eV, is highest (0.74) at −1.45 eV. Within 1.5 eV of the Fermi level it is lowest (0.25) at +0.15 eV."]}, "run_times": {"this_property": ["Our DFT code, r²SCAN single point with density of states (6 atoms, 486 k-points, 3,179-point k-mesh for the density of states): 20 s on 16 vCPUs (AMD EPYC)."]}}